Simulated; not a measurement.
{"subject": "A step of wet etching: the Si–H bond of SiH–H on an edge of a ten-atom cage cut from silicon and capped with H, as on a (100) face, attacked in water by water, helped by H₃PO₄, with 3 further water molecules", "context": "The cluster is a free molecule that stands for one site of silicon, with no lattice to hold it. The etchant is met in hot phosphoric acid. Clusters and etchants are crossed systematically, so this needn't be a workable etch, and one step's rate isn't a film's etch rate.", "cluster_smiles": "[SiH2]1[SiH]2[SiH2][SiH]3[SiH2][SiH]1[SiH2][SiH]([SiH2]2)[SiH:1]3[H:2]", "etchant_smiles": "[OH2:3].OP(O)(O)=O", "numbered_atoms": "1 is the centre, 2 leaves it, and 3 or an atom like it attacks. Protons on N, O, S and halogens are free to move, so the names are of the starting forms.", "total_charge": 0, "method": {"search": "A learned potential (OrbMol-v2), with a correction for the solvent that we fitted to DFT, searched at random for the complexes, intermediates and saddles, with protons passing directly or by way of the other molecules. It kept only paths on which the named etchant breaks the named bond, though a water may bind the centre too, and which leave the cluster's other bonds whole. So an attack by another of the molecules, on another bond or on a capping group may be faster. Most of that search ran on a quicker network that we taught to copy the potential, which then refined the lowest. All structures are closed shells, so no path by way of radicals, or of the solid's own electrons and holes, was searched.", "structures_and_vibrations": "B3LYP-D4 in PySCF, in a C-PCM continuum of water with SMD's radii (but at least 2 Å for metals), then converged the lowest candidates, followed each saddle downhill to both its ends by relaxations in short steps, and gave the vibrations, by differences of its forces. Its basis is def2-SVP on H to F, and def2-TZVP on heavier atoms without the main groups' f functions, with diffuse functions on N, chalcogens and halogens. Every structure, vibration and energy here is from DFT or beyond. ", "energies": "Final energies are single points by PySCF, in the def2-TZVPD basis with density fitting, in SMD's continuum of water at 25 °C, with SMD18's radii for Br and I and at least 2 Å for each metal. Elements past Kr have def2's scalar-relativistic core potentials, and there is no other relativity, no spin–orbit coupling and no counterpoise correction. The second continuum is C-PCM, with 1.2 times the van der Waals radii (1.32 Å for H, and at least 2.4 Å for metals) and no surface tensions. The values in a vacuum are on the same structures. There most ions with two or more negative charges don't bind their last electrons, which only the basis holds in. CCSD(T) is a composite estimate of its basis limit in a vacuum, with ωB97M-V's solvation energy added: Hartree–Fock in quadruple zeta, MP2's correlation extrapolated from triple and quadruple zeta (both by PySCF), and Psi4's DLPNO-CCSD(T) less its local MP2 in triple zeta, with its normal cut-offs, but for a tight one on pairs and looser ones on triples. The bases are jun-cc-pV(n+d)Z for H, B to F and Al to Cl, cc-pwCVnZ for the d block, and aug-cc-pwCVnZ less its highest diffuse shell for the heavier p block, with core potentials from Cu on. The d block's outer cores and the heavier p block's d shells are correlated, and other cores are frozen. On 14 small reactions of ours, the local approximation was 0.014 eV (0.6% of their mean size) from canonical CCSD(T) on average, and at most 0.04 eV (3%), and bound every complex a little too weakly.", "charges_and_bond_orders": "Charges, Wiberg's bond orders (both in intrinsic atomic orbitals) and frontier levels are ωB97M-V's in SMD. Atoms are numbered by their lines in that point's own structure, and angles are in degrees.", "free_energies": "A free energy adds to each method's energy the zero-point and thermal terms of a rigid rotor and harmonic oscillator, with Grimme's free-rotor entropy for soft modes, at 1 mol/L. Each state is the lowest arrangement that was found for it, with no symmetry number or entropy of conformers, so values are for one bond. Changes of conformer and of hydrogen bonds, the moves of protons away from an intermediate's centre or within the reactants' and products' complexes, and a metal's uptake of water are all taken to be fast.", "barriers_and_rates": "The barrier is the largest rise in free energy along the path, from the separate reactants, their complex, or any intermediate that is reached before that rise's top. B3LYP-D4, with estimated thermal terms, judges which minima off the path are so reached. But where such a minimum seemed deep enough to raise the barrier, and its way in lay within about 30 kJ/mol of that top, ωB97M-V at 25 °C settles it for all methods. Every method's barrier is along the path that is lowest by ωB97M-V, which needn't be its own lowest. Rates are Eyring's, with no tunnelling or recrossing. The continuum is that of pure water at 25 °C at every temperature, which is a rough stand-in for a hot or concentrated bath, and its own entropy is counted in the energy. Bringing molecules together costs a gas's entropy here, so a barrier from the separate reactants probably grows too fast with temperature, by roughly 15 kJ/mol in 100 K, and these rates give no reliable activation energy."}, "known_errors": "These calculations missed their check against measurements, in every method. On 31 measured rates of molecules in water, ωB97M-V's barriers are 13 kJ/mol (17%) off on average, which is over a hundredfold in rate. It orders 49 of 53 clearly different pairs of molecules' rates rightly, but its differences are about as far off as the measured ones are large. Against 19 etch rates of Si, Ge and their compounds, each taken as one site's barrier, it's 27 kJ/mol (30%) off, and orders only 16 of 21 clear pairs rightly, so it doesn't predict selectivities. Its 22 activation energies are 30 kJ/mol (51%) too low on average. No molecule tested an oxidation, fluoride's attack on Si, or any bond of Si or Ge but Si–O, and nothing tested HfO₂, ZrO₂, a low-k film or any III–V compound but AlN. For Si–Si and Si–H bonds, ωB97M-V's barriers are 4 kJ/mol (5%) off on average against five etch rates of silicon, in baths with no oxidant. Water's own path also runs in such a bath, so a barrier above water's doesn't mean that this etchant slows the step. In our own tests, three new searches in place of the one, with an earlier and less thorough way of following them up, moved 102 barriers by 4 kJ/mol (6%) on average, 13 of them by over 10, and by at most 26. Converging and vibrating the structures again in a triple-zeta basis on every atom moved 21 smaller cases' barriers by 1.2 kJ/mol (1.4%) on average, and by at most 4. The forces leave out the grid's response. Adding it, on a finer grid, moved 34 structures' free energies by 0.3 kJ/mol on average (0.4% of a typical barrier), and by at most 3.", "separate_reactants": {"about": "The zero of every level is the cluster alone at 1 mol/L, and the etchant together with its waters at 1 mol/L, each in the continuum.", "cluster": {"centre": "Si10", "centre's_charge": 0.24, "centre's_neighbours": [{"atoms": "Si10–H25", "group": "H, which leaves", "length_ang": 1.49, "bond_order": 0.96, "charge": -0.1}, {"atoms": "Si10–Si4", "group": "SiH(Si)(Si)", "length_ang": 2.348, "bond_order": 0.99, "charge": 0.03, "angle_from_the_leaving_atom": 110}, {"atoms": "Si10–Si8", "group": "SiH(Si)(Si)", "length_ang": 2.347, "bond_order": 0.99, "charge": 0.03, "angle_from_the_leaving_atom": 110}, {"atoms": "Si10–H26", "group": "H", "length_ang": 1.49, "bond_order": 0.96, "charge": -0.1, "angle_from_the_leaving_atom": 108}], "highest_filled_eV": -9.508, "lowest_empty_eV": 0.382}, "etchant_with_its_waters": {"molecules": "H₃PO₄ + 4 H₂O", "highest_filled_eV": -11.133}}, "mechanism": "direct: no adduct of the new group was found to lie on the path", "lowest_path_found": [{"point": "the reactants' complex", "molecules": "Si₁₀H₁₆ + H₃PO₄ + 4 H₂O", "free_energy_at_25_C_kJ_per_mol": {"ωB97M-V": 25.0, "PBE0-D3(BJ)": 22.3, "r²SCAN-D4": 25.8, "LC-ωPBE-D3(BJ)": 21.3, "ωB97M-V in C-PCM": 37.4}, "energy_without_thermal_terms_by_ωB97M-V_kJ_per_mol": -33.1, "centre": "Si10", "centre's_charge": 0.23, "centre's_neighbours": [{"atoms": "Si10–H11", "group": "H, which leaves", "length_ang": 1.49, "bond_order": 0.96, "charge": -0.1}, {"atoms": "Si10–Si4", "group": "SiH(Si)(Si)", "length_ang": 2.346, "bond_order": 0.99, "charge": 0.03, "angle_from_the_leaving_atom": 110}, {"atoms": "Si10–Si8", "group": "SiH(Si)(Si)", "length_ang": 2.347, "bond_order": 0.99, "charge": 0.04, "angle_from_the_leaving_atom": 110}, {"atoms": "Si10–H35", "group": "H", "length_ang": 1.487, "bond_order": 0.96, "charge": -0.11, "angle_from_the_leaving_atom": 108}]}, {"point": "saddle 1", "what": "Between the two ends of its descents, Si10–O19 forms, Si10–H11 breaks, H36 moves from O12 to H11, H38 moves from O13 to O12, H43 moves from O19 to O20 and H45 moves from O20 to O17.", "unstable_mode_per_cm": "565i", "that_mode_mostly_changes": ["O12–H36", "H11–H36", "Si10–H11"], "free_energy_at_25_C_kJ_per_mol": {"ωB97M-V": 141.2, "PBE0-D3(BJ)": 131.6, "r²SCAN-D4": 127.2, "LC-ωPBE-D3(BJ)": 134.6, "ωB97M-V in C-PCM": 154.6}, "energy_without_thermal_terms_by_ωB97M-V_kJ_per_mol": 86.9, "centre": "Si10", "centre's_charge": 0.47, "centre's_neighbours": [{"atoms": "Si10–H11", "group": "H, which leaves", "length_ang": 1.767, "bond_order": 0.37, "charge": -0.21}, {"atoms": "Si10–Si4", "group": "SiH(Si)(Si)", "length_ang": 2.348, "bond_order": 0.97, "charge": 0.04, "angle_from_the_leaving_atom": 90}, {"atoms": "Si10–Si8", "group": "SiH(Si)(Si)", "length_ang": 2.348, "bond_order": 0.97, "charge": 0.05, "angle_from_the_leaving_atom": 85}, {"atoms": "Si10–O19", "group": "OH₂", "length_ang": 1.992, "bond_order": 0.35, "charge": -0.71, "hydrogen_bonds_accepted": 0, "angle_from_the_leaving_atom": 178}, {"atoms": "Si10–H35", "group": "H", "length_ang": 1.474, "bond_order": 0.93, "charge": -0.1, "angle_from_the_leaving_atom": 88}], "other_changing_bonds": [{"atoms": "H11–H36", "length_ang": 0.972, "bond_order": 0.43}, {"atoms": "O12–H36", "length_ang": 1.296, "bond_order": 0.36}, {"atoms": "O12–H38", "length_ang": 1.027, "bond_order": 0.65}, {"atoms": "O13–H38", "length_ang": 1.53, "bond_order": 0.18}, {"atoms": "O19–H43", "length_ang": 1.027, "bond_order": 0.65}, {"atoms": "O20–H43", "length_ang": 1.533, "bond_order": 0.18}]}, {"point": "the products' complex", "molecules": "Si₁₀H₁₆O + H₃PO₄ + H₂ + 3 H₂O", "free_energy_at_25_C_kJ_per_mol": {"ωB97M-V": -17.1, "PBE0-D3(BJ)": -13.0, "r²SCAN-D4": -18.5, "LC-ωPBE-D3(BJ)": -17.1, "ωB97M-V in C-PCM": -13.0}, "energy_without_thermal_terms_by_ωB97M-V_kJ_per_mol": -53.4, "centre": "Si10", "centre's_charge": 0.72, "centre's_neighbours": [{"atoms": "Si10–H11", "group": "H₂, which leaves", "length_ang": 4.269, "bond_order": 0, "charge": 0.01}, {"atoms": "Si10–Si4", "group": "SiH(Si)(Si)", "length_ang": 2.35, "bond_order": 0.95, "charge": -0.02}, {"atoms": "Si10–Si8", "group": "SiH(Si)(Si)", "length_ang": 2.352, "bond_order": 0.95, "charge": -0.0}, {"atoms": "Si10–O19", "group": "OH", "length_ang": 1.678, "bond_order": 0.73, "charge": -0.86, "hydrogen_bonds_accepted": 1}, {"atoms": "Si10–H35", "group": "H", "length_ang": 1.486, "bond_order": 0.93, "charge": -0.13}], "imaginary_modes_counted_as_real_per_cm": ["58i"]}], "barrier": {"at_25_C_kJ_per_mol": {"ωB97M-V": 141.2, "PBE0-D3(BJ)": 131.6, "r²SCAN-D4": 127.2, "LC-ωPBE-D3(BJ)": 134.6, "ωB97M-V in C-PCM": 154.6}, "range_over_the_methods_kJ_per_mol": 27.4, "that_range_as_percent_of_ωB97M-V's_barrier": 19, "by_ωB97M-V_it_runs": "from the separate reactants to saddle 1", "its_parts_by_ωB97M-V_kJ_per_mol": {"energy_in_a_vacuum": 87.8, "the_continuum": -0.9, "zero_point_energy": -4.1, "thermal_enthalpy": -0.3, "minus_T_times_entropy": 58.8}, "the_same_rise_by_the_structures'_B3LYP-D4_kJ_per_mol": 142.5}, "rates": [{"celsius": 25, "barrier_by_ωB97M-V_kJ_per_mol": 141.2, "log10_of_the_rate_per_second_with_1_mol_per_L_of_etchant": {"ωB97M-V": -12.0, "PBE0-D3(BJ)": -10.3, "r²SCAN-D4": -9.5, "LC-ωPBE-D3(BJ)": -10.8, "ωB97M-V in C-PCM": -14.3}, "log10_of_the_dilute_rate_constant_from_the_separate_reactants_by_ωB97M-V_L_per_mol_s": -12.0}, {"celsius": 80, "barrier_by_ωB97M-V_kJ_per_mol": 152.7, "log10_of_the_rate_per_second_with_1_mol_per_L_of_etchant": {"ωB97M-V": -9.7, "PBE0-D3(BJ)": -8.3, "r²SCAN-D4": -7.6, "LC-ωPBE-D3(BJ)": -8.7, "ωB97M-V in C-PCM": -11.7}}, {"celsius": 160, "barrier_by_ωB97M-V_kJ_per_mol": 169.4, "log10_of_the_rate_per_second_with_1_mol_per_L_of_etchant": {"ωB97M-V": -7.5, "PBE0-D3(BJ)": -6.3, "r²SCAN-D4": -5.8, "LC-ωPBE-D3(BJ)": -6.7, "ωB97M-V in C-PCM": -9.1}}], "net_reaction": {"about": "That bond's reaction with the neutral reagent, between separate molecules in the continuum with no explicit water, each at 1 mol/L but for water, which is pure. Against eight measured equilibria, ωB97M-V's net reactions are 28 kJ/mol (109%) too favourable for the four in which HF replaces a borate's OH, and 6 (47%) off on average for the rest.", "smiles": "O + [SiH2]1[SiH]2[SiH2][SiH]3[SiH2][SiH]1[SiH2][SiH]([SiH2]2)[SiH2]3 >> O[SiH]1[SiH]2[SiH2][SiH]3[SiH2][SiH]([SiH2]2)[SiH2][SiH]1[SiH2]3 + [H][H]", "free_energy_at_25_C_kJ_per_mol": {"ωB97M-V": -44.1, "PBE0-D3(BJ)": -36.7, "r²SCAN-D4": -48.2, "LC-ωPBE-D3(BJ)": -39.9, "CCSD(T)": -41.1, "ωB97M-V in C-PCM": -51.5}, "energy_without_thermal_terms_by_ωB97M-V_kJ_per_mol": -32.3}, "other_saddles_or_held_points": {"about": "These are the structures' own B3LYP-D4 energies, with no thermal terms, above the reactants' complex. None is on the paths above.", "list": [{"between": ["the reactants' complex", "an adduct"], "is_a_saddle": true, "energy_kJ_per_mol": 119.0, "changing_bonds_ang": ["Si–O 2.10", "O–H 1.14", "O–H 1.42", "O–H 1.07", "O–H 1.29"]}, {"between": ["the products' complex", "an adduct"], "is_a_saddle": true, "energy_kJ_per_mol": 126.1, "changing_bonds_ang": ["Si–H 1.73", "H–H 1.05", "O–H 1.17"]}]}, "starts_in_the_search": 9607, "series": ["Si–H on cages cut from silicon, in which what changes is the site", "SiH–H on an edge of a ten-atom cage cut from silicon and capped with H, as on a (100) face with each etchant"], "structures_ang": {"the separate cluster": ["Si 2.608 -0.470 -0.555", "Si 1.339 -1.629 1.045", "Si -0.480 -2.666 -0.016", "Si -1.821 -1.046 -1.058", "Si -0.543 0.114 -2.649", "Si 1.279 1.159 -1.601", "Si 0.479 2.664 0.014", "Si -0.793 1.516 1.619", "Si 0.545 -0.113 2.651", "Si -2.605 0.468 0.556", "H 3.126 -1.426 -1.574", "H 3.776 0.179 0.103", "H 2.189 -2.660 1.708", "H -1.287 -3.418 0.986", "H 0.016 -3.638 -1.030", "H -2.979 -1.706 -1.727", "H -0.052 -0.833 -3.688", "H -1.392 1.138 -3.322", "H 2.089 1.896 -2.615", "H -0.364 3.701 -0.643", "H 1.624 3.352 0.674", "H -1.299 2.478 2.642", "H -0.253 -0.840 3.678", "H 1.694 0.539 3.339", "H -3.433 -0.253 1.562", "H -3.466 1.494 -0.097"], "the reactants' complex": ["Si -0.969 1.803 -4.465", "Si -2.988 1.639 -3.280", "Si -2.741 2.636 -1.168", "Si -1.032 1.574 0.043", "Si 0.966 1.782 -1.170", "Si 0.744 0.740 -3.261", "Si 0.189 -1.522 -2.974", "Si -1.833 -1.705 -1.795", "Si -3.533 -0.627 -3.002", "Si -1.601 -0.687 0.307", "H -2.881 -0.793 1.062", "O -0.772 0.124 3.955", "O 1.411 0.510 2.488", "P 2.650 -0.383 2.880", "O 3.048 -0.056 4.360", "O 2.159 -1.874 2.930", "O 3.773 -0.119 1.947", "O 1.067 -0.125 6.018", "O 1.920 -3.044 0.646", "O 3.769 -1.408 -0.470", "H -0.621 3.236 -4.676", "H -1.119 1.168 -5.805", "H -4.074 2.328 -4.037", "H -2.418 4.082 -1.332", "H -4.026 2.542 -0.420", "H -0.900 2.231 1.374", "H 2.102 1.173 -0.429", "H 1.272 3.227 -1.369", "H 2.029 0.849 -4.012", "H 0.053 -2.176 -4.306", "H 1.272 -2.223 -2.232", "H -2.179 -3.146 -1.616", "H -4.826 -0.750 -2.271", "H -3.699 -1.274 -4.333", "H -0.556 -1.405 1.084", "H -1.286 -0.678 3.768", "H -1.408 0.856 3.906", "H 0.568 0.348 3.004", "H 2.290 -0.075 5.045", "H 2.012 -2.333 2.026", "H 1.049 0.636 6.620", "H 0.305 0.003 5.408", "H 2.546 -2.494 0.105", "H 1.047 -2.911 0.244", "H 3.807 -0.863 0.354", "H 3.415 -0.814 -1.149"], "saddle 1": ["Si -1.676 1.915 -4.168", "Si -2.996 1.736 -2.233", "Si -1.780 2.601 -0.421", "Si 0.207 1.387 -0.140", "Si 1.498 1.572 -2.091", "Si 0.309 0.686 -3.913", "Si -0.261 -1.570 -3.593", "Si -1.570 -1.775 -1.655", "Si -3.538 -0.525 -1.905", "Si -0.360 -0.874 0.144", "H -1.938 -0.386 0.773", "O -2.134 0.319 2.918", "O 0.110 0.896 3.996", "P 1.426 0.167 4.010", "O 2.105 0.348 5.466", "O 1.099 -1.385 3.884", "O 2.492 0.584 3.040", "O 3.015 -2.909 2.884", "O 1.406 -1.496 -0.535", "O 3.325 -0.875 1.039", "H -1.352 3.347 -4.422", "H -2.437 1.405 -5.343", "H -4.251 2.524 -2.413", "H -1.454 4.028 -0.702", "H -2.594 2.557 0.825", "H 0.960 1.912 1.029", "H 2.808 0.886 -1.931", "H 1.772 3.010 -2.370", "H 1.129 0.817 -5.154", "H -1.037 -2.039 -4.775", "H 0.961 -2.414 -3.489", "H -1.890 -3.207 -1.386", "H -4.407 -0.688 -0.708", "H -4.294 -1.016 -3.091", "H -0.152 -1.617 1.400", "H -1.978 -0.095 1.699", "H -2.593 1.172 2.830", "H -1.216 0.530 3.327", "H 1.494 0.188 6.204", "H 1.858 -1.965 3.567", "H 3.322 -2.308 2.167", "H 3.783 -3.025 3.465", "H 2.201 -1.236 0.060", "H 1.496 -2.450 -0.702", "H 3.018 -0.256 1.771", "H 4.114 -0.477 0.640"], "the products' complex": ["Si 1.301 4.499 -1.638", "Si 3.181 3.423 -0.735", "Si 2.613 2.575 1.376", "Si 0.858 1.028 1.181", "Si -1.021 2.061 0.226", "Si -0.457 2.959 -1.870", "Si 0.269 1.262 -3.320", "Si 2.070 0.108 -2.354", "Si 3.839 1.636 -2.108", "Si 1.483 -0.737 -0.239", "H 3.177 -1.223 3.649", "O -3.685 -1.647 0.573", "O -0.233 -2.303 3.935", "P -1.238 -2.585 2.888", "O -1.946 -1.269 2.411", "O -2.331 -3.589 3.427", "O -0.692 -3.317 1.600", "O -2.060 -1.531 -1.668", "O 0.253 -1.872 -0.347", "O -4.125 -4.241 1.566", "H 1.634 5.078 -2.970", "H 0.891 5.617 -0.743", "H 4.308 4.393 -0.606", "H 2.195 3.688 2.273", "H 3.797 1.914 1.992", "H 0.520 0.502 2.532", "H -2.116 1.067 0.062", "H -1.523 3.150 1.110", "H -1.645 3.642 -2.461", "H -0.852 0.327 -3.617", "H 0.703 1.865 -4.611", "H 2.493 -1.011 -3.246", "H 5.023 0.959 -1.511", "H 4.233 2.144 -3.452", "H 2.629 -1.486 0.340", "H -3.179 -1.659 -0.272", "H -3.926 -2.580 0.760", "H 3.297 -0.809 3.022", "H -2.645 -1.384 1.663", "H -3.019 -3.870 2.754", "H -2.176 -0.695 -2.149", "H -2.171 -2.223 -2.340", "H -0.566 -1.672 -0.875", "H -0.289 -2.736 0.879", "H -5.015 -4.454 1.890", "H -3.860 -5.003 1.025"]}, "run_times": ["search by a learned potential (OrbMol-v2) plus a model of solvation (46 atoms): 1,234 s on 32 vCPUs (Intel Xeon).", "convergence of saddles, with the descents to their ends, by B3LYP-D4 in C-PCM water, in PySCF, 5 runs (46 atoms): 3,647 to 9,142 s each on 32 vCPUs (AMD EPYC, Intel Xeon).", "relaxation of the lowest candidates by B3LYP-D4 in C-PCM water, in PySCF, 2 runs (46 atoms): 2,184 to 2,960 s each on 32 vCPUs (AMD EPYC, Intel Xeon).", "vibrations by B3LYP-D4 in C-PCM water, in PySCF, 14 runs (26 to 46 atoms): 543 to 2,705 s each on 32 vCPUs (AMD EPYC, Intel Xeon).", "def2-TZVPD single points in PySCF, in four functionals in SMD water, and in ωB97M-V also in C-PCM and a vacuum, 7 runs (46 atoms): 1,672 to 2,704 s each on 16 vCPUs (AMD EPYC, Intel Xeon).", "search by a learned potential (OrbMol-v2) plus a model of solvation, 3 runs (20 to 27 atoms): 37 to 636 s each on 16 vCPUs (AMD EPYC, Intel Xeon).", "relaxation of the lowest candidates by B3LYP-D4 in C-PCM water, in PySCF, 2 runs (26 to 27 atoms): 52 to 231 s each on 16 vCPUs (AMD EPYC).", "relaxation of the lowest candidates by B3LYP-D4 in C-PCM water, in PySCF (20 atoms): 182 s on 8 vCPUs (AMD EPYC).", "vibrations by B3LYP-D4 in C-PCM water, in PySCF (20 atoms): 343 s on 16 vCPUs (AMD EPYC).", "search by a learned potential (OrbMol-v2) plus a model of solvation, 2 runs (2 to 3 atoms): 10 to 13 s each on 4 vCPUs (AMD EPYC).", "relaxation of the lowest candidates by B3LYP-D4 in C-PCM water, in PySCF, 2 runs (2 to 3 atoms): 12 to 17 s each on 4 vCPUs (AMD EPYC).", "vibrations by B3LYP-D4 in C-PCM water, in PySCF, 2 runs (2 to 3 atoms): 4 to 7 s each on 4 vCPUs (AMD EPYC).", "def2-TZVPD single points in PySCF, in four functionals in SMD water, and in ωB97M-V also in C-PCM and a vacuum, 4 runs (2 to 26 atoms): 5 to 874 s each on 4 vCPUs (AMD EPYC, Intel Xeon).", "def2-TZVPD single points in PySCF, in four functionals in SMD water, and in ωB97M-V also in C-PCM and a vacuum (27 atoms): 688 s on 8 vCPUs (AMD EPYC)."]}